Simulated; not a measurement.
{"formula": "ScInO", "space_group": "R-3m", "property": "electric field gradients and quadrupole couplings", "method": {"name": "r²SCAN", "program": "dft", "known_error": "In our tests on 74 crystals, 83 quadrupole couplings of various elements lay typically 10% from the measured ones, and within 25% four times in five, though small ones can be far off."}, "notes": ["The gradients are for atoms at rest. Vzz is the tensor's principal value of largest size. A coupling is the size of eQVzz/h, for the isotope's tabulated quadrupole moment Q (Stone, IAEA, INDC(NDS)-0833, 2021).", "Spin–orbit coupling is left out, which can move the gradients at and beside In. In our tests it moved some heavy elements' by next to nothing, and Bi's in Bi₂Se₃ by over half."], "caution": "Some of these results are doubtful; see the notes after them.", "values": {"sites": {"Sc": {"Vzz_1e21_V_per_m2": 2.68, "asymmetry": 0.0, "isotope": "45Sc", "quadrupole_coupling_size_MHz": 14.3, "highest_NQR_line_MHz": 3.06}, "In": {"Vzz_1e21_V_per_m2": -16.6, "asymmetry": 0.0, "Vzz_axis": "along c", "isotope": "115In", "quadrupole_coupling_size_MHz": 310, "highest_NQR_line_MHz": 51.7}, "O": {"Vzz_1e21_V_per_m2": -0.96, "asymmetry": 0.0, "isotope": "17O", "quadrupole_coupling_size_MHz": 0.594, "highest_NQR_line_MHz": 0.178}}}, "structure": {"cell": {"a": 3.458, "c": 30.634}, "sites": [["Sc", "6c", 0, 0, 0.1223], ["In", "6c", 0, 0, 0.3719], ["O", "6c", 0, 0, 0.1951]], "relaxed_in": "r²SCAN", "starting_structure": "a calculated one from the Alexandria database"}, "ground_state": {"method": "r²SCAN", "program": "dft", "energy_above_hull_meV_per_atom": 102, "magnetic_order": "none"}, "notes_on_the_results": {"notes": ["By Löwdin's projections, In's p orbital along the axis of Vzz holds 0.87 electrons, and the two across it 0.60 each on average. These counts move charge from anions to cations, so they compare only between sites with like neighbours, and to about 0.03 electron. In our tests such counts followed large changes of a gradient, but not always those of about 10%.", "At Sc and O, a coarser mesh of k-points may change the gradient by up to a quarter, or by 0.04 × 10²¹ V/m² where it is small."]}, "run_times": {"this_property": ["r²SCAN single point with electric field gradients (6 atoms, 4,563 k-points): 14 s on 16 vCPUs (AMD EPYC).", "r²SCAN single point with electric field gradients (6 atoms, 2,000 k-points): 18 s on 4 vCPUs (AMD EPYC).", "r²SCAN single point (6 atoms, 784 k-points): 12 s on 4 vCPUs (AMD EPYC).", "Together these used 5.7 vCPU-minutes."]}}